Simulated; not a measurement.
{"formula": "Cs2AuHgCl", "space_group": "P4/nmm", "property": "refractive index and optical absorption", "method": {"name": "r²SCAN+rVV10 by independent particles, moved to HSE06's gap, without excitons, local fields, phonons or spin–orbit coupling", "program": "dft", "known_error": "In our tests on 54 crystals with direct gaps over 1.2 eV, it missed the refractive index measured below the gap by 3% on average, while Abbe numbers were about a quarter too high, and absorption near the edge was often only half the measured."}, "notes": ["If p, d or f levels of Au and Hg form a band edge, spin–orbit coupling mixes them, which can brighten a weak or forbidden transition, though not one that parity forbids.", "Coordinates of k are in the reciprocal axes of the conventional cell.", "The remaining notes are on the crystal's structure and ground state.", "Without spin–orbit coupling, a narrow gap in r²SCAN+rVV10 of a compound of Sb, Te, Hg or Tl can be too wide as well as too narrow.", "With spin–orbit coupling a gap in r²SCAN+rVV10 is usually too narrow, so it needn't be nearer the real one than the gap without."], "caution": "Some of these results are doubtful; see the notes after them.", "structure": {"origin_choice": 2, "cell": {"a": 4.909, "c": 15.456}, "sites": [["Cs", "2c", 0.25, 0.25, 0.1807], ["Cs", "2c", 0.25, 0.25, 0.6201], ["Au", "2c", 0.25, 0.25, 0.8869], ["Hg", "2a", 0.75, 0.25, 0], ["Cl", "2c", 0.25, 0.25, 0.3992]], "relaxed_in": "r²SCAN+rVV10", "starting_structure": "a calculated one from the Alexandria database"}, "values": {"refractive_index_at_long_wavelengths": 2.81, "electronic_permittivity": 7.89, "refractive_index_at_589_nm": 2.86, "refractive_index_at_589_nm_by_polarisation": {"across c": 2.63, "along c": 3.49}, "birefringence_at_long_wavelengths": 0.367, "birefringence_at_589_nm": 0.855, "abbe_number": null, "onset_of_direct_absorption_at_1_per_μm_eV": 1.32, "onset_above_band_gap_eV": 0.99, "onset_of_direct_absorption_at_10_per_μm_eV": 1.39, "direct_absorption_at_589_nm_per_μm": 19, "efficiency_of_an_ideal_solar_cell_0.5_μm_thick_by_direct_absorption_percent": 3.3}, "ground_state": {"method": "r²SCAN+rVV10", "program": "dft", "energy_above_hull_meV_per_atom": 51, "magnetic_order": "none"}, "notes_on_the_results": {"notes": ["Every transition is moved down by 0.06 eV, which makes the least direct gap 0.77 eV, as in HSE06. The band gap in HSE06 is 0.33 eV, and without phonons nothing is absorbed between the two.", "The transition across r²SCAN+rVV10's least direct gap, at a point near k = (0.21, 0.21, 0.49), is weak: its Kane energy 2|p|²/m is 0.05 eV, as a mean over polarisations (0.00 across c and 0.15 along c). The first transition at that point whose mean Kane energy is 1 eV or more lies 0.92 eV higher.", "Direct absorption that is under 1 per μm, but can still matter in a thick piece, begins at the least direct gap of 0.77 eV.", "The polarisations' onsets lie close together: their spread, from where one reaches 1 per μm to where all do, is 0.08 eV.", "Up to 8 eV, the mean ε₂, smoothed by 0.1 eV, has 5 peaks, of which the lowest in energy and the most prominent are 8.1 at 1.6 eV, 12 at 2.6 eV, 2.5 at 4.1 eV and 2.7 at 4.7 eV.", "Light of 589 nm lies above the direct gap, so the index there is the real part of a complex one, which we haven't tested and which can change fast with the wavelength. The mean index rises by 0.4728 from 656 to 486 nm, for an Abbe number of 3.9, which doesn't count, since the crystal absorbs at or near those wavelengths.", "Sunlight (AM1.5G) offers 68.3 mA/cm² above the band gap of 0.33 eV, of which a film 500 nm thick on a mirror, with no reflection at its front, absorbs 39.3 by direct transitions. With only the radiative loss of a perfect absorber with that gap, a film's efficiency would be 3.3%. With so indirect a gap a real film also absorbs with a phonon's help, as silicon does, and could be far more efficient.", "Spin–orbit coupling, which is left out, narrows the least direct gap by 0.05 eV, and may move the onsets by as much. A solar cell's efficiency could be far from this one.", "The onsets share the error of HSE06's gap. In our tests on 27 semiconductors to which it gave under 1 eV, HSE06 missed the measured gap by 0.2 eV on average."]}, "run_times": {"this_property": ["HSE06 single point with band energies (10 atoms, 50 k-points, bands at 7 k-points): 28 s on 16 vCPUs (Intel Xeon).", "r²SCAN+rVV10 single point with independent-particle optics (10 atoms, 100 k-points, 50-point k-mesh for the optics, 128 bands, k·p interpolation between the k-points): 1.7 min on 4 vCPUs (Intel Xeon).", "r²SCAN+rVV10 single point with independent-particle optics (10 atoms, 100 k-points, 1 k-point for the optics, 18 empty bands): 59 s on 4 vCPUs (Intel Xeon).", "Together these used 18 vCPU-minutes."]}}